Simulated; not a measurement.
{"material": "amorphous Ni₅₂Ir₃₉Ta₉", "nominal_atomic_percent": {"Ir": 39.0, "Ni": 52.0, "Ta": 9.0}, "how_its_cells_were_made": "The learned potential PET-MAD-S 1.6 cooled 6 melts of about 100 atoms (starting temperature 2000 to 2500 K) at 17 to 58 K/ps, with its pressure corrected to DFT's, to 45% of their starting temperature, and then to 300 K in a few ps. VASP, in r²SCAN at one k-point, without spin, then relaxed each glass's atoms and volume at 0 K. So fast a quench leaves more disorder than a real glass has, and the composition may really crystallise or unmix.", "remarks": ["Some of these results are doubtful; see the notes after them."], "cells": 3, "density": {"method": "The volume that VASP's r²SCAN gave after the learned potential's quench.", "known_error": "Against 31 measured amorphous metals it was 3% high on average, and its root-mean-square error in a change was 9%.", "g_per_cm3": 15.7}, "resistivity": {"method": "Calculated by the Kubo–Greenwood formula, in r²SCAN without spin, by our plane-wave PAW DFT code, at 500 eV on a shifted 3×3×3 mesh. The formula's delta function is broadened to a half-width of 0.1 eV at 1/e of its height. The cells' conductivities are averaged over the axes and then over the cells. The structure is VASP's relaxed one, with no thermal motion, so the temperature enters only by the Fermi function. Spin–orbit coupling, localisation beyond the cell, and a real sample's impurities, voids and surfaces are left out.", "known_error": "It narrowly missed our bar on 93 measured amorphous metals with under 40% of Mn, Fe and Co. It was about 10% low on average, and the root-mean-square error of the logarithm was 26% (32% among films), against 53% for one constant. By a split made afterwards, the 71 that are based on transition metals give 21% against 28%, with 83% of clearly different pairs in the right order, where our bar is 85%. All ten that measure over 300 µΩ cm came out at 0.4 to 0.7 of that. Only one of the 93 held nitrogen, and none was a boride or phosphide of an early transition metal.", "numerical_tests": "In tests on other cells, a 4×4×4 mesh moved seven resistivities by −2 to +7%. In PBEsol, 200 atoms moved three glasses' by about 1%, and raised a better conductor's by 19%. Our own sum on VASP's matrix elements agreed within 3% in three cells, in r²SCAN and PBEsol.", "cautions": ["Some of these results are doubtful; see the notes after them."], "at_300_k_microohm_cm": 102.0, "its_standard_error_over_the_cells": 2.0, "by_cell_microohm_cm": {"2": 105.0, "3": 100.0, "4": 99.4}, "at_other_broadenings_microohm_cm": {"0.05 eV": 104.0, "0.2 eV": 98.4, "0.4 eV": 97.1}, "notes_on_the_results": {"cautions": ["In cell 2, Bragg reflections are stronger than in most of our glasses, and such partial order can lower the resistivity.", "Among the checked alloys that were calculated at 100 to 200 µΩ cm, one constant did as well as this method (22%), so a small difference from another such alloy may not be real."]}}, "thermal_conductivity": {"method": "The electrons' part is from the same Kubo–Greenwood sums, in r²SCAN without spin, by our plane-wave PAW DFT code. The vibrations' part is by the harmonic theory of Allen and Feldman, in r²SCAN without spin, by our plane-wave PAW DFT code. That relaxed the atoms of cells 2 and 3 again, and found the force constants by perturbation theory, at 500 eV and Γ with the levels smeared by 0.2 eV. They were interpolated to 4×4×4 wavevectors, and the theory's delta function was given a standard deviation of 0.53 meV. The structure is frozen at every temperature. Anharmonicity and the long free paths of sound waves are left out.", "known_error": "It failed our check on 17 totals from laboratories, with a root-mean-square error of the logarithm of 44%, against 42% for a guess from one resistivity for all. Without one paper's three Fe–Sn films, whose values are indirect, those are 27 and 39%. By a split made afterwards, the seven non-magnetic ones, all bulk glasses of Zr or Pd, give 9 and 15%, but are too few to judge by. The electrons' part has the resistivity's error. In five non-magnetic glasses the vibrations' part was 0.4 to 0.8 of what the measured total leaves after the Wiedemann–Franz law. Only room temperature was compared.", "total_at_300_k_w_per_m_k": 7.86, "electrons_part_at_300_k_w_per_m_k": 7.29, "their_lorenz_number_v2_per_k2": 2.47e-08, "vibrations_part_at_300_k_w_per_m_k": 0.56, "total_by_temperature_w_per_m_k": {"100 K": 2.85, "150 K": 4.12, "200 K": 5.37, "250 K": 6.61, "300 K": 7.86, "400 K": 10.4, "500 K": 12.9, "600 K": 15.4}}, "thermopower": {"method": "The same Kubo–Greenwood sums, in r²SCAN without spin, by our plane-wave PAW DFT code.", "known_error": "It isn't converged in the mesh or the broadening, and halving or doubling that flipped its sign in about a third of 270 alloys. In three papers' nine glasses, eight of them based on Ca or Ga, its sign was right, and its root-mean-square error was 4 µV/K, against 6 for guessing zero. It didn't follow their changes with composition.", "at_300_k_microvolt_per_k": 2.0, "its_standard_error_over_the_cells": 0.6, "at_other_broadenings_microvolt_per_k": {"0.05 eV": 1.4, "0.2 eV": 1.9}}, "density_of_states": {"method": "Our sums over the same levels, in r²SCAN without spin, by our plane-wave PAW DFT code, each broadened by exp(−x²/s²) with s = 0.15 eV, and counting both spins.", "known_error": "It wasn't checked against measurements. A measured Sommerfeld coefficient is larger than the bare one, by the electrons' coupling to vibrations and spins.", "at_the_fermi_level_per_ev_and_atom": 1.2, "bare_sommerfeld_coefficient_mj_per_k2_and_mole_of_atoms": 2.9, "by_depth_below_the_fermi_level_per_ev_and_atom": {"0.5 eV": 1.66, "1 eV": 1.8, "1.5 eV": 1.74, "2 eV": 1.7, "2.5 eV": 1.63, "3 eV": 1.57, "3.5 eV": 1.33, "4 eV": 1.15, "4.5 eV": 1.07, "5 eV": 0.94, "5.5 eV": 0.88, "6 eV": 0.85, "6.5 eV": 0.59, "7 eV": 0.26, "7.5 eV": 0.15, "8 eV": 0.14}}, "thermodynamics": {"method": "Our harmonic sums over the modes of cells 2 and 3, in r²SCAN without spin, by our plane-wave PAW DFT code, at constant volume and with no part for electrons or spins.", "known_error": "They weren't checked against measurements. They leave out anharmonicity, expansion, the glass transition and the configurational entropy.", "heat_capacity_j_per_g_k": {"100 K": 0.13, "150 K": 0.164, "200 K": 0.179, "250 K": 0.188, "300 K": 0.193, "400 K": 0.198, "500 K": 0.2, "600 K": 0.202}, "vibrational_entropy_at_300_k_j_per_k_and_mole_of_atoms": 34.7, "zero_point_energy_mev_per_atom": 30.7}, "notes_on_the_results": {"remarks": ["3 of the 6 melts showed Bragg peaks at first, and ended amorphous only when cooled again, faster.", "1 of the 6 melts ended with crystallites or stacked layers, and is left out.", "One melt gave no relaxation. The relaxation stalled.", "Cell 1 was ordered, wholly or in part, once it was relaxed, and is left out."]}, "run_times": ["r²SCAN ground state and Kubo–Greenwood sums in our DFT code, 4 runs (100 atoms): 265 to 332 s each on 16 vCPUs (AMD EPYC).", "r²SCAN relaxation, perturbation theory and Allen–Feldman sums in our DFT code, 2 runs (100 atoms): 987 to 989 s each on 16 vCPUs (AMD EPYC)."]}